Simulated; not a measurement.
{"formula": "KLiCdO2", "space_group": "C2/m", "property": "effective masses", "method": {"name": "r²SCAN without spin–orbit coupling or phonons, as the bare bands' conductivity masses, averaged over each edge's carriers at 300 K", "program": "The DFT code and BoltzTraP2 26.3.1", "known_error": "In our tests against HSE06 with spin–orbit coupling, r²SCAN's mean masses were 8% off for the electrons of 12 semiconductors and 13% off for the holes of nine, which were mostly too light."}, "notes": ["A carrier's mass is the harmonic mean over directions.", "The distance to the next band is the least at one k-point, among the states within 0.1 eV of the edge.", "Coordinates of k are in the reciprocal axes of the conventional cell.", "The remaining notes are on the crystal's structure and ground state.", "The gap of an oxide of Zn, Cd, In or tetravalent Sn in r²SCAN is often half the real one."], "structure": {"cell": {"a": 11.49, "b": 3.56, "c": 7.582, "beta": 100.35}, "sites": [["K", "4i", 0.1753, 0, 0.1541], ["Li", "4i", 0.1879, 0, 0.5511], ["Cd", "4i", 0.4568, 0, 0.3055], ["O", "4i", 0.1385, 0, 0.8], ["O", "4i", 0.3601, 0, 0.5615]], "relaxed_in": "r²SCAN", "starting_structure": "a calculated one from the Alexandria database"}, "values": {"electron_mass_mₑ": 0.43, "electron_masses_by_direction_mₑ": {"along b": 0.36, "at 15° from the normal to the bc plane": 0.41, "at 15° from c": 0.56}, "electron_density_of_states_mass_mₑ": 0.42, "effective_density_of_conduction_states_at_300_K_per_cm3": 6.9e+18, "conduction_bottom_at": "Γ", "distance_to_the_next_conduction_band_eV": 2.11, "hole_mass_mₑ": 2.4, "hole_masses_by_direction_mₑ": {"along b": 1.0, "at 4° from a": 5.5, "at 4° from the normal to the ab plane": 18}, "hole_density_of_states_mass_mₑ": 3.8, "effective_density_of_valence_states_at_300_K_per_cm3": 1.9e+20, "valence_top_at": "zone-boundary point k = (0, 0, 0.5)", "distance_to_the_next_valence_band_eV": 0.09}, "ground_state": {"method": "r²SCAN", "program": "dft", "energy_above_hull_meV_per_atom": 0, "magnetic_order": "none"}, "run_times": {"this_property": ["r²SCAN single point with band energies (10 atoms, 60 k-points, bands at 112 k-points): 13 s on 4 vCPUs (AMD EPYC).", "r²SCAN single point with band energies, 4 runs (10 atoms, 60 k-points): from 8 s (bands at 232 k-points) to 10 s (bands at 320 k-points) on 16 vCPUs (AMD EPYC), summing to 37 s.", "BoltzTraP2, band interpolation and Boltzmann transport (10 atoms, 6 bands, 473 irreducible k-points): 9 s on 4 vCPUs (Intel Xeon).", "Together these used 11 vCPU-minutes."]}}